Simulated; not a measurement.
{"film": "amorphous In–Ga oxide (In:Ga = 3:1)", "defect": "an oxygen vacancy", "series": "Oxygen vacancies in amorphous In–Ga oxide (In:Ga = 3:1), from site to site", "method": "Plane-wave PAW DFT in our DFT code, at the one k-point (¼, ¼, ¼) and at the film's own fixed lattice. r²SCAN found the structures, with the middle of a smooth cutoff at 330 eV in the searches and then at 540 eV. HSE06, DD-PBE0 and HISS are single points at those structures, at 510 eV. DD-PBE0 has 1/ε∞ = 0.255 of exact exchange, by the film's calculated ε∞, and HISS is a double range-separated hybrid. An even number of electrons was relaxed without spin, and then tested for a lower magnetic state in r²SCAN, but in the hybrids only at saddles with a narrow gap. \"HSE06, relaxed\" is no single point, but has each structure converged again in HSE06. At each charge DFT relaxed starting structures about the site, and for a full shell that stayed there a learned potential proposed more. The lowest form at the site was taken, which needn't be the lowest in the cell. Where hops were searched, it then settled, step by step, into any lower minimum that it reaches with its electrons kept, either over less than 0.2 eV or, if that minimum is no hop away, by a way no higher than its lowest hop. Values are for the settled form unless they say otherwise. A vacancy lies at that O site of the perfect film which is left over when all O are matched to those by the least movement, so it can move while trapped electrons stay on some of the same metals. An ionised one often settles at another site, and its main level then includes that move. Annealing, which wasn't done, would let an ionised one find lower sites and the glass close up further about it, and so raise its levels. A formation energy has the Fermi level at the conduction edge, counts O from ½O₂ and H from ½H₂ at rest, and has Kumagai and Oba's correction for a charge's images. A level (q/q′) is the Fermi level at which those charges tie. Levels are counted from the same method's conduction edge in the perfect cell, with its atoms at rest, so a negative one is in the gap and a positive one in the band. That edge is at Γ, from a 2×2×2 mesh. Electrons that spread over more than a quarter of the atoms are the band's, and give no value. Atoms' shares and charges, lengths and harmonic wavenumbers are r²SCAN's. A free energy adds the ideal gas and three modes for each atom that comes or goes, and no other change in the film's vibrations or edges. To see whether the glass itself had relaxed, each full shell's form was undone, with any missing O put back in the best of up to 25 holes. A form one hop away wasn't, and may include such a gain. It's the end of one of the lowest few hops, and others may end lower. In, Ga and Zn count as bonded to O within 2.65, 2.35 and 2.5 Å, and to H within 2.45, 2.2 and 2.25. A bond to O is broken or made if it passes that by 0.15 Å on both sides. Coordinates are in Å from the O, the vacant site, the H or the middle of two H.", "film's_making": "The film is modelled by 8 cubic, periodic and stoichiometric cells of 180 atoms, with no surface and no hydrogen of their own. A learned potential cooled each from a melt, at 10 K/ps from 1,900 to 700 K, at no pressure. r²SCAN relaxed the cells to zero pressure, though a cube keeps a shear stress of about 1 GPa, and aged them: it put a vacancy (neutral, and +2) or a proton at each O, or a hydride beside each metal atom, relaxed, undid that and relaxed again, and kept any form that was over 0.04 eV lower with no O–O or metal–metal bond. A wider search can still find lower ones. A sputtered or ALD film isn't made so, and its structure may differ.", "known_errors": "At 34 sites r²SCAN's search was repeated with twice the effort and another seed. Of their 60 forms, 49 kept their energy within 0.05 eV. Seven came out lower, by up to 0.4 eV (about 30% of r²SCAN's gap), and four higher, by up to 0.75. Forms in five compositions were relaxed again in cells eight times as large, in r²SCAN at the lower cutoff and with no new search. Some bare vacancies then gave their electrons to the band, and fell by 0.4 to 1.5 eV (30% of r²SCAN's gap or more), so the small cell can hold forms that a film wouldn't. They were all three neutral ones whose filled level lay within 0.3 eV of the conduction edge, three of 13 from there to 0.7, and seven of nine at +1 within 0.6, but none of 13 deeper forms. With electrons kept at the defect, 39 levels moved by 0.05 eV (root mean square; 4% of that gap), and 81 formation energies by 0.06, but 20 others, in which more than five atoms move over 0.5 Å, by 0.18 (15%). At the same structures, 16 r²SCAN levels differed in VASP by 0.04 eV, and 40 formation energies by 0.07 (root mean squares; 3 and 5% of the gap). From each method's conduction edge, 29 levels lay on average 0.57 eV higher in r²SCAN than in the RPA with G₀W₀'s edge, and 0.40 higher in HSE06 (19 and 14% of G₀W₀'s gap). DD-PBE0's and HISS's differed from the RPA's by 2 and 5% of it (root mean squares), though their gaps are 17% wider. Where the ionised vacancy barely stays at its site, how far it settles depends on the search. ", "lab_check": "We found no measured thermodynamic level or formation energy of this defect in an amorphous film, so those and their trends with composition are unchecked. In crystalline ZnO, each method makes the vacancy deep, with no stable +1 charge, as is observed. Its filled level's depth there was 32% (1.0 eV) less than its absorption peak's energy in HSE06, which misses our bar of 0.8 eV, and 9 to 11% less in DD-PBE0 and HISS. With no bar set, 53 neutral vacancies' filled levels in amorphous InGaZnO₄ were compared with the mean optical depths of states in two sorts of transistor, which were put down to vacancies only by comparison with DFT. On average HSE06's were 17 and 31% too shallow, DD-PBE0's 36 and 13% too deep, and HISS's within 15%. HSE06's gap of amorphous InGaZnO₄ is 21% under measured ones, and DD-PBE0's and HISS's are 8 to 9% over.", "cell": {"atoms": "In54 Ga18 O108", "side_Å": 13.26, "film's_density_g/cm³": 6.51}, "site": "cell 4, site 89 (In4Ga), an O that was chosen at random, apart from its cell's others", "that_O_in_the_perfect_film": {"its_metals_(and_how_many_O_each_has)": "In at 2.15 Å (6 O), In at 2.18 Å (6 O), Ga at 2.21 Å (5 O), In at 2.24 Å (6 O), In at 2.51 Å (6 O)", "Bader_charge_e": -1.31, "electron's_potential_energy_over_the_mean_at_O_eV": -0.06, "atoms_within_3.5_Å_xyz": "O 0.00 0.00 0.00; In 1.27 -0.82 1.52; In -1.77 0.78 1.01; Ga 0.22 -1.81 -1.25; In 1.32 1.74 -0.50; In -1.04 0.51 -2.22; O 0.93 -0.49 -2.38; O -1.61 -1.46 -1.61; O 0.84 -2.55 0.30; O -0.31 2.66 0.67; O 1.99 1.37 1.52; O -2.47 1.48 -0.91; O -0.81 0.32 2.91; O 0.00 2.36 -2.20"}, "cell's_gap_eV": {"r²SCAN": 1.29, "HSE06": 2.25, "DD-PBE0": 2.99, "HISS": 3.19, "HSE06, relaxed": 2.3}, "calculated_static_permittivity_in_the_correction": 15.0, "charges": [{"charge": "+2", "starting_structures": "27", "film's_change": {"furthest_move": "O by 1.25 Å", "move_over_0.5_Å": "4 O and 2 In", "bonds_broken": "5 In–O and 2 Ga–O", "bonds_made": "6 In–O"}, "atoms_within_3.5_Å_xyz": "O -1.26 -0.88 -0.56; Ga 0.27 -1.80 -1.17; In 1.30 -0.74 1.63; O 0.85 -0.25 -2.07; O -0.32 2.22 0.48; In -2.01 0.70 1.03; In -1.16 0.61 -2.12; In 1.53 1.87 -0.84; O 0.91 -2.38 0.41; O -0.60 0.10 2.63; O 2.03 1.29 1.25; O -2.59 1.55 -0.88; O -0.03 2.43 -2.30", "formation_energy_eV": {"r²SCAN": 1.82, "HSE06": 1.92, "DD-PBE0": 2.58, "HISS": 3.0, "HSE06, relaxed": 2.03}, "of_which_the_images'_correction_in_r²SCAN_eV": 0.3, "a_lower_form_one_hop_away": {"hop": "the vacancy moves", "barrier_in_r²SCAN_eV": 0.49, "formation_energy_eV": {"r²SCAN": 1.71, "HSE06": 1.74, "DD-PBE0": 2.4, "HISS": 2.74, "HSE06, relaxed": 1.85}}}, {"charge": "+1", "starting_structures": "1, of which 1 gave electrons to the conduction band", "no_form": "r²SCAN found none here, and the hybrids weren't tried."}, {"charge": "0", "starting_structures": "64, of which 59 gave electrons to the conduction band and 5 went to another place or bonding", "no_form": "r²SCAN found none here, and the hybrids weren't tried."}], "level_(+2/0)_from_the_conduction_edge_eV": "None was found: in r²SCAN no starting structure held further electrons at the defect while that stayed at its site, so there it's a shallow donor.", "notes": ["At charge +2, the film doesn't go back once the defect is undone, but in r²SCAN stays 0.20 eV over where it began."], "note_on_the_runs": "A run of rough relaxations has up to four, with the time of all and the steps of the longest.", "run_times": ["rough r²SCAN relaxations of a search, in our DFT code, 22 runs (179 to 180 atoms): 90 to 636 s each on 8 vCPUs (AMD EPYC).", "relaxations with a learned potential, and not DFT (179 atoms): 8 s on one shared H100.", "rough r²SCAN relaxations of a search, in our DFT code, 10 runs (179 atoms): 293 to 2,379 s each on 4 vCPUs (AMD EPYC, Intel Xeon).", "r²SCAN relaxation and single point, in our DFT code, 2 runs (179 to 180 atoms): 225 to 241 s each on 8 vCPUs (AMD EPYC).", "single points in HSE06, DD-PBE0, HISS, with the search for lower states, in our DFT code, 2 runs (179 to 180 atoms): 41 to 46 s each on one H200.", "HSE06 relaxation and single point, in our DFT code, 2 runs (179 to 180 atoms): 21 to 24 s each on one H200.", "the molecule O₂ in each method, in our DFT code (2 atoms): 43 s on one H200.", "r²SCAN force constants by finite differences, in our DFT code (180 atoms): 275 s on 8 vCPUs (AMD EPYC).", "rough r²SCAN relaxations of a search, in our DFT code (180 atoms): 8 s on one H200.", "r²SCAN relaxation and single point, in our DFT code (180 atoms): 12 s on one H200.", "single points in r²SCAN, HSE06, DD-PBE0, HISS, with the search for lower states, in our DFT code (180 atoms): 150 s on one H200.", "single points in HSE06, with the search for lower states, in our DFT code (180 atoms): 41 s on one H200."]}